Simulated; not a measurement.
{"step": "TiCpCl3* → Ti(cyclo[CCHCHCHCH])Cl3* + H*", "abbreviations": {"Cp": "cyclopentadienyl, C5H5"}, "face": "C54-TiSi₂(131)", "about": "Part of a network of reactions for the thermal atomic layer deposition of TiSi2 on itself. The slab was cut from the crystal at rev-vdW-DF2's lattice (a = 4.805, b = 8.267, c = 8.541 Å), and is 7.5 Å thick, with its lowest 50% of atoms held and Si and Ti outermost. In rev-vdW-DF2 its surface energy is 10% above that of the lowest face that was tried, (111), at chemical potentials midway between those of the film's equilibria with its two neighbouring solids. In rev-vdW-DF2's tests of this slab with Cl, CO and an adatom, a finer k-mesh than the energies' moved an energy of adsorption by up to 0.01 eV (0.8%), a wider cell (where the site was the same) by 0.008 eV (0.5%), and more held layers by 0.01 eV (0.7%), where the percentages are of those energies' mean size. By rev-vdW-DF2's static energies this ending would take up more Si even at the film's Si-poor limit, so a lone fragment here binds to a face that would probably be partly covered. The film is taken to be this form of the crystal, though it may grow in another, or be amorphous.", "method": "Plane-wave PAW DFT in our DFT code. rev-vdW-DF2 made the structures and vibrations, from starts that learned potentials proposed, and r²SCAN+rVV10, optB88-vdW and RPBE are single points on those structures. optB88-vdW is close kin to rev-vdW-DF2, so their agreement shows little, and RPBE has no dispersion, so it binds large fragments too weakly. A star marks what is adsorbed. Each fragment is alone in its cell on a clean face, where a film that grows is crowded and rough. Energies are electronic, with no zero-point energy unless they say so. The slab is Ti24Si48, with its lowest 36 atoms held, in a cell of 1.11 nm² by 25 Å, with a dipole correction. Its k-mesh is 2×2 shifted for structures and 3×3 shifted for energies, which are extrapolated from a Gaussian smearing of 0.2 eV. Each energy had a search for lower electronic states. rev-vdW-DF2's also tested for a magnet, and the other methods have spin only where it found one. Wavenumbers are with the slab held still, so by the reduced mass the stretch of a bond to one of its atoms is too low, by up to about half where that atom is much the lighter. Reactants and products are each at their lowest found, and apart, from runs that aren't among those timed here. For a metal complex that any cycle doses, a whole silane, H2, O2, O3 and N2O, that is only among the forms in which it lands from the gas. Free molecules and solids were relaxed in rev-vdW-DF2 too, in cells and meshes of their own, and each method has one cutoff for them and the slab. Atoms count as bonded within 1.22 times the sum of their covalent radii plus 0.1 Å, and hollows of different stacking aren't told apart.", "search": "The learned potential PET-MAD began 18 scans and 40 guesses with the bonds half made, and refined the lowest, which it also tried at 24 other places. Another learned potential climbed from 32 copies of the lowest tops. DFT tried 4 of the lowest paths, and a lower one may exist. Moves between sites and conformers are taken to be faster than the step. One calculator jumped between all these structures, which is the likely cause of any warning on its trajectory's energy.", "known_errors": ["Against 15 barriers of small molecules on Ru, Rh, Ir and NiAl, derived from measurements (three are those of functionals that match molecular beams, one of them RPBE), the mean absolute error was 0.41 eV (46% of the mean size) in rev-vdW-DF2, 0.50 (55%) in r²SCAN+rVV10, 0.35 (39%) in optB88-vdW and 0.16 (18%) in RPBE. On average rev-vdW-DF2 put the 7 from the gas 0.56 eV (77%) too low, the 5 splittings on the surface 0.29 eV (31%) too low and the 3 recombinations 0.28 eV (22%) too high. In rev-vdW-DF2, 29 differences between them of over 0.2 eV (0.87 on average) were 58% off, and 86% had the right sign. So rev-vdW-DF2 missed our pass mark (0.2 eV and 25%, with differences under 50% off and 85% right in sign). RPBE met it. Trends between faces are barely tested. No measured case had a halogen, a precursor or a large ligand, or was on Mo or a silicide.", "In all 26 whole reactions that were checked against tabulated enthalpies (of metal halides, carbonyls and RuO₄), all four methods put the way from the gaseous precursor to the film too far uphill, by a mean 1.6 to 1.9 eV a molecule (47% to 57% of the mean size). Their spread doesn't show this error, and how it's shared among the steps is unknown.", "A random 162 steps were searched again on PET-MAD alone, about three times as hard and from another seed. In rev-vdW-DF2 its top was over 0.1 eV lower (about 14% of a typical barrier) in 24, and that much higher in 11. Only 10 of the lower ones were converged saddles that lead to the products, and those were at most 0.5 eV lower.", "As a test of the program alone, VASP made r²SCAN+rVV10 single points on the same structures for 1099 steps of smaller fragments without spin. Its barriers differed from our DFT code's by a mean 0.004 eV (0.6% of their mean size), and by at most 0.03."], "outcome": "The top is a saddle that was converged on DFT's forces, with a negative curvature along its mode. DFT relaxations from its two sides gave the structures before and after it. Those could stop at 0.05 eV/Å, so either may be a shelf and no true minimum.", "top_above_the_reactants_eV": {"rev-vdW-DF2": 1.7, "r²SCAN+rVV10": 1.66, "optB88-vdW": 1.64, "RPBE": 1.37, "range": "0.33 eV, 21% of their mean size (0.06 eV without RPBE)"}, "top_above_the_free_molecule_eV": {"rev-vdW-DF2": -1.13, "r²SCAN+rVV10": -1.25, "optB88-vdW": -1.22, "RPBE": 0.43, "range": "1.68 eV, 167% of their mean size (0.12 eV without RPBE)", "signs": "differ, but only by RPBE's"}, "reaction_energy_eV": {"rev-vdW-DF2": -0.05, "r²SCAN+rVV10": -0.06, "optB88-vdW": 0.06, "RPBE": 0.4, "range": "0.46 eV, 323% of their mean size (0.12 eV without RPBE)", "signs": "differ"}, "rates": {"about": "By transition-state theory, at kT/h over the highest in free energy of the top and the two sides, with no tunnelling, diffusion or count of equivalent paths. Where two fragments meet, a constant is per site, and is to be multiplied by both coverages. The adsorbate's atoms vibrate harmonically on a rigid slab, with imaginary modes and those under 50 cm⁻¹ raised to that, which understates the entropy of what is loosely bound.", "°C": [200, 300, 400], "forward": {"rev-vdW-DF2_zero_point_change_to_the_top_eV": -0.11, "rev-vdW-DF2_prefactor_over_the_top_at_300_°C_per_s": "1.5e+12", "log10_rate_constant_per_s": {"rev-vdW-DF2": [-4.8, -1.8, 0.3], "r²SCAN+rVV10": [-4.4, -1.5, 0.5], "optB88-vdW": [-4.2, -1.3, 0.7], "RPBE": [-1.3, 1.1, 2.7], "range": [3.5, 2.9, 2.4], "range_without_RPBE": [0.6, 0.5, 0.4]}}, "backward": {"rev-vdW-DF2_zero_point_change_to_the_top_eV": 0.05, "rev-vdW-DF2_prefactor_over_the_top_at_300_°C_per_s": "2.7e+13", "log10_rate_constant_per_s": {"rev-vdW-DF2": [-5.7, -2.4, 0.0], "r²SCAN+rVV10": [-5.5, -2.1, 0.2], "optB88-vdW": [-3.9, -0.9, 1.2], "RPBE": [2.6, 4.5, 5.8], "range": [8.3, 6.9, 5.8], "range_without_RPBE": [1.8, 1.5, 1.2]}}, "from_the_gas": {"about": "Of an ideal gas that is trapped at every collision, and then either leaves or takes this step, on 15 sites a nm².", "collisions_per_site_and_s_at_10_Pa": [5500.0, 5000.0, 4600.0], "log10_chance_per_collision": {"rev-vdW-DF2": [0.0, 0.0, 0.0], "r²SCAN+rVV10": [0.0, 0.0, 0.0], "optB88-vdW": [0.0, 0.0, 0.0], "RPBE": [-10.2, -9.4, -8.8], "range": [10.2, 9.4, 8.8], "range_without_RPBE": [0.0, 0.0, 0.0]}}}, "in_rev-vdW-DF2": {"apart": {"TiCpCl3*": "Ti to 2 Si and 2 Ti; Cl to 1 Ti (×3)", "Ti(cyclo[CCHCHCHCH])Cl3*": "Ti to 3 Si and 2 Ti; C to 1 Si and 1 Ti (×2); C to 1 Ti (×3); Cl to 1 Ti (×2)", "H*": "H to 2 Ti"}, "along_the_path": {"before": {"eV_against_the_top_on_the_structures_mesh": -0.01, "parting_C10–H11_Å": 1.2, "bonded": "C to 1 Si; Cl to 1 Ti (×2)"}, "top": {"eV_against_the_top_on_the_structures_mesh": 0.0, "parting_C10–H11_Å": 1.27, "bonded": "C to 1 Si; Cl to 1 Ti (×2)"}, "after": {"eV_against_the_top_on_the_structures_mesh": -1.12, "parting_C10–H11_Å": 2.81, "bonded": "Ti to 1 Ti; C to 1 Si; H to 1 Ti; Cl to 1 Ti (×2)"}}, "at_the_top": {"bonds_to_the_slab_Å": {"C10–Si(s)": [1.95], "Cl12–Ti(s)": [2.43], "Cl13–Ti(s)": [2.43]}, "own_bonds_Å": {"Ti1–C2": 2.26, "Ti1–C4": 2.35, "C2–C4": 1.42, "Ti1–C6": 2.34, "C4–C6": 1.41, "Ti1–C8": 2.22, "C6–C8": 1.42, "Ti1–C10": 2.21, "C2–C10": 1.48, "C8–C10": 1.48, "Ti1–H11": 1.86, "C10–H11": 1.27, "Ti1–Cl12": 2.49, "Ti1–Cl13": 2.49, "Ti1–Cl14": 2.25}, "bader_charge_e": -1.27, "bader_charges_e": {"Ti1": 1.67, "C2": -0.17, "C4": -0.11, "C6": -0.1, "C8": -0.18, "C10": -0.65, "Cl12": -0.65, "Cl13": -0.66, "Cl14": -0.59}, "work_function_eV": {"clean": 4.38, "with_it": 4.74}, "d_band_centre_of_the_bonded_atoms_when_clean_eV": 0.95, "largest_move_of_a_slab_atom_Å": 0.22, "wavenumbers_cm-1": "43i 39 55 62 70 93 124 148 168 199 208 216 230 251 302 335 355 476 554 646 776 781 806 819 824 889 959 1005 1036 1071 1084 1099 1143 1253 1347 1400 1418 1538 3123 3132 3137 3149", "structure_Å": "Ti1 0.00 0.00 3.34; C2 -1.92 0.96 2.65; H3 -2.72 0.35 2.22; C4 -1.81 1.35 4.00; H5 -2.49 1.05 4.80; C6 -0.63 2.10 4.17; H7 -0.25 2.50 5.11; C8 0.02 2.18 2.91; H9 0.95 2.72 2.72; C10 -0.77 1.47 1.88; H11 -0.10 0.44 1.53; Cl12 2.31 0.26 2.44; Cl13 -1.12 -2.03 2.43; Cl14 0.70 -1.01 5.23; Si(s) -0.71 2.02 0.00; Ti(s) 2.13 0.75 0.07; Ti(s) -1.57 -2.39 0.08"}}, "doubts": ["Some of these results are doubtful; see the notes after them."], "notes_on_the_results": {"doubts": ["Ti(cyclo[CCHCHCHCH])Cl3* has a ring that lies on the slab, and holds its Ti by only one carbon, so it's well on the way to splitting.", "On PET-MAD the molecule broke as it landed in 17 of 112 tries, so it probably also has a faster way to split than this one."]}, "run_times": ["a search for a fragment's poses with the learned potential PET-MAD (86 atoms): 1,494 s on 16 vCPUs (AMD EPYC).", "a search for a step's saddles with the learned potential PET-MAD (86 atoms): 1,317 s on 16 vCPUs (Intel Xeon).", "rev-vdW-DF2 search for a saddle and its ends in our DFT code, with the learned potential PET-MAD choosing the steps, 2 runs (86 atoms): 333 to 1,323 s each on 16 vCPUs (AMD EPYC, Intel Xeon).", "rev-vdW-DF2 relaxation of a slab in our DFT code (72 atoms): 31 s on 16 vCPUs (AMD EPYC).", "rev-vdW-DF2 single point on a slab in our DFT code, with a search for lower electronic states, 3 runs (72 to 86 atoms): 14 to 344 s each on 16 vCPUs (AMD EPYC, Intel Xeon).", "r²SCAN+rVV10 single point on a slab in our DFT code, with a search for lower electronic states, 2 runs (72 to 86 atoms): 100 to 104 s each on 16 vCPUs (AMD EPYC).", "optB88-vdW single point on a slab in our DFT code, with a search for lower electronic states, 2 runs (72 to 86 atoms): 31 to 51 s each on 16 vCPUs (AMD EPYC).", "RPBE single point on a slab in our DFT code, with a search for lower electronic states, 2 runs (72 to 86 atoms): 26 to 40 s each on 16 vCPUs (AMD EPYC, Intel Xeon).", "searches for saddles and their ends with a learned potential, and not DFT (86 atoms): 23 s on one shared H100.", "rev-vdW-DF2 force constants of an adsorbate by finite differences in our DFT code, 3 runs (86 atoms): 637 to 1,232 s each on 16 vCPUs (AMD EPYC, Intel Xeon)."]}